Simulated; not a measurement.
{"material": "amorphous Zr₅₉Hf₂₃La₁₂Ti₆ oxide", "family": "amorphous high-κ oxides", "design": {"base": "Zr", "second": "La", "second_percent": 12, "third": "Hf", "third_percent": 23, "fourth": "Ti", "fourth_percent": 6, "nitrogen": 0}, "nominal_atomic_percent": {"Hf": 7.82, "La": 4.08, "O": 65.99, "Ti": 2.04, "Zr": 20.07}, "method": "One cell of this glass, which learned potentials quenched from the melt and DFT then relaxed. One cell's values scatter about the glass's. Springs kept the hot anions from pairing. So fast a quench leaves more disorder than a real glass has, and the composition may really crystallise or unmix. VASP then calculated the cells in r²SCAN+rVV10 at one k-point, without spin. A cell counts as relaxed if no force is over 0.15 eV/Å. A learned potential proposes how the ions follow a strain or a field, and directions in which it slides are pinned. That can leave one cell's modulus a fifth too high. The moduli are Voigt's averages, an upper bound. Neighbours are counted within 1.32 times the cation's usual distance to its three nearest anions, and their means are over the cations. The mean bond length averages each kind of bond's median. The formation energy is from the elements' crystals and molecules, whose runs had their own cutoff and k-meshes, with no correction. The electrons' responses are plain r²SCAN's. The spectrum is of independent electrons on a finer mesh, with the empty bands raised by HSE06's shift. Tauc's line is fitted where α is 30,000 to 200,000 per cm, and no gap is given where it ends well below the cells' lowest transitions. The index is at 633 nm, from ε∞ in a finite field, with that spectrum's dispersion.", "check_against_measurements": {"summary": "Against measurements on dense films and bulk glasses of oxides and oxynitrides, this method's mean error, and its root-mean-square error in a change, were: density 1% low and 5% (45 cases); Young's modulus 18% low and 21% (29 cases); index 1% high and 3% (34 cases); dielectric constant κ 3% low and 37% (76 cases); Tauc gap 13% low and 23% (31 cases, and 1 with no value). Over amorphous materials of all sorts, they were 1% high and 2% for 50 bond lengths, and 1% high and 13% for 53 coordination numbers. No formation energy or thermal conductivity was compared.", "properties": {"density": {"bar": "met", "least_change_taken_as_resolved": "12%"}, "Young's modulus": {"bar": "missed, with an error in a change of 21% (23% among films), against a bar of 11% and 64% for predicting no change", "least_change_taken_as_resolved": "26%"}, "refractive index": {"bar": "missed, with an error in a change of 4.1% among films, against a bar of 3.5% and 19% for predicting no change", "least_change_taken_as_resolved": "7%"}, "dielectric constant κ": {"bar": "missed, with an error in a change of 37% (45% among films), against a bar of 15% and 90% for predicting no change", "least_change_taken_as_resolved": "57%"}, "Tauc gap": {"bar": "missed, with an error in a change of 23%, against a bar of 9% and 39% for predicting no change", "least_change_taken_as_resolved": "26%"}, "mean bond length": {"bar": "missed, with an error in a change of 2.7% among films, against a bar of 2% and 22% for predicting no change", "least_change_taken_as_resolved": "4%"}, "mean coordination number": {"bar": "missed, with an error in a change of 13% (15% among films), against a bar of 10% and 69% for predicting no change", "least_change_taken_as_resolved": "17%"}}}, "known_limit": "In the comparison with measurements, five of nine films with much La or Zr had a calculated κ of 1.6 to 1.8 times the measured one, though two of LaLuO₃ had a third too little. So a rise in κ that comes from adding either may not be real.", "atoms_in_the_cell": {"Hf": 8, "La": 4, "O": 66, "Ti": 2, "Zr": 20}, "density_g_per_cm3": 6.495, "youngs_modulus_gpa": 118.467, "mean_coordination": 6.529, "mean_bond_length_angstrom": 2.164, "formation_energy_ev_per_atom": -3.674, "bulk_modulus_gpa": 111.076, "shear_modulus_gpa": 44.798, "failures": [], "structure_from_the_learned_potential": {"cubic_cell_side_angstrom": 10.847, "positions_angstrom": {"Hf": [[5.212, 3.862, 1.809], [9.138, 8.03, 2.597], [4.25, 1.563, 10.389], [8.917, 1.751, 5.846], [0.657, 5.694, 2.778], [7.655, 6.351, 7.066], [1.272, 0.385, 0.493], [9.415, 10.235, 8.546]], "La": [[5.339, 7.398, 3.027], [2.738, 5.302, 10.148], [2.859, 4.284, 5.161], [2.317, 9.493, 8.203]], "O": [[5.829, 5.687, 6.278], [5.181, 1.673, 1.429], [9.838, 6.025, 7.251], [3.322, 8.257, 2.045], [3.952, 3.419, 0.113], [8.303, 1.166, 9.022], [1.625, 1.852, 1.95], [8.807, 2.612, 1.851], [9.061, 3.367, 10.173], [10.578, 1.207, 4.639], [0.354, 7.879, 2.48], [9.41, 3.197, 7.33], [0.923, 0.627, 7.295], [4.788, 5.913, 0.939], [5.811, 5.167, 3.401], [3.54, 0.099, 6.381], [9.358, 5.973, 2.684], [3.66, 3.384, 2.944], [3.428, 7.763, 9.558], [0.876, 3.8, 9.432], [4.418, 8.645, 7.214], [10.385, 0.679, 1.561], [1.57, 9.271, 10.767], [9.404, 8.75, 0.726], [3.811, 8.405, 4.686], [9.462, 6.036, 10.684], [4.53, 10.416, 9.47], [8.974, 3.25, 4.498], [9.118, 10.728, 6.633], [10.832, 4.092, 1.593], [2.078, 10.396, 3.492], [10.805, 8.824, 8.186], [2.805, 5.843, 7.006], [0.153, 6.387, 4.951], [6.14, 10.601, 6.835], [3.336, 2.649, 7.649], [7.815, 9.471, 9.507], [4.96, 0.192, 3.97], [7.766, 5.077, 8.659], [8.438, 8.241, 6.824], [9.578, 8.621, 4.563], [6.898, 4.476, 0.554], [7.072, 2.53, 6.609], [10.565, 0.393, 9.894], [0.628, 4.015, 4.007], [2.496, 1.871, 4.698], [5.659, 9.665, 1.619], [7.814, 9.582, 2.99], [3.301, 0.134, 0.967], [2.273, 1.281, 9.778], [4.947, 3.122, 5.501], [0.707, 6.495, 9.297], [5.829, 8.295, 10.519], [5.667, 2.113, 8.884], [4.9, 5.349, 9.106], [7.537, 0.288, 0.828], [6.269, 8.598, 5.042], [0.934, 3.722, 6.576], [7.343, 7.424, 1.516], [1.391, 6.247, 0.941], [2.426, 6.245, 3.618], [8.169, 5.4, 5.376], [1.287, 9.001, 5.717], [6.398, 7.34, 8.367], [6.501, 2.743, 3.166], [7.672, 0.749, 4.569]], "Ti": [[7.245, 9.161, 0.668], [4.738, 9.71, 5.504]], "Zr": [[7.584, 2.976, 8.571], [6.599, 0.636, 2.72], [1.439, 0.324, 5.302], [1.436, 2.434, 8.061], [4.963, 1.717, 6.889], [4.474, 6.572, 7.508], [9.053, 1.4, 0.173], [10.187, 4.605, 5.601], [7.933, 9.646, 5.186], [10.473, 7.855, 6.273], [3.912, 9.032, 0.344], [5.977, 9.35, 8.503], [6.685, 3.996, 4.776], [2.05, 8.332, 3.672], [3.366, 1.36, 2.912], [6.189, 6.151, 10.361], [8.859, 4.604, 1.196], [10.153, 5.003, 9.057], [10.646, 2.4, 2.835], [0.254, 7.618, 0.043]]}}, "structure_relaxed_by_dft": {"cubic_cell_side_angstrom": 10.824, "positions_angstrom": {"Hf": [[5.194, 3.865, 1.798], [9.136, 8.01, 2.592], [4.241, 1.552, 10.371], [8.89, 1.756, 5.85], [0.658, 5.672, 2.754], [7.632, 6.349, 7.048], [1.269, 0.363, 0.512], [9.408, 10.232, 8.523]], "La": [[5.331, 7.387, 3.022], [2.736, 5.276, 10.108], [2.84, 4.283, 5.148], [2.317, 9.486, 8.19]], "O": [[5.806, 5.681, 6.271], [5.177, 1.674, 1.42], [9.799, 6.026, 7.235], [3.304, 8.24, 2.048], [3.935, 3.408, 0.106], [8.309, 1.178, 8.986], [1.615, 1.856, 1.94], [8.764, 2.583, 1.86], [9.037, 3.36, 10.164], [10.555, 1.211, 4.645], [0.361, 7.853, 2.462], [9.366, 3.224, 7.329], [0.89, 0.615, 7.288], [4.778, 5.9, 0.931], [5.781, 5.165, 3.395], [3.531, 0.101, 6.368], [9.345, 5.958, 2.689], [3.641, 3.38, 2.928], [3.456, 7.722, 9.504], [0.865, 3.767, 9.435], [4.423, 8.644, 7.192], [10.356, 0.66, 1.581], [1.604, 9.235, 10.728], [9.398, 8.735, 0.718], [3.804, 8.387, 4.677], [9.446, 6.021, 10.664], [4.508, 10.39, 9.459], [8.959, 3.244, 4.497], [9.114, 10.704, 6.606], [10.788, 4.068, 1.592], [2.037, 10.369, 3.465], [10.785, 8.797, 8.206], [2.781, 5.859, 6.988], [0.167, 6.388, 4.939], [6.139, 10.582, 6.803], [3.331, 2.64, 7.647], [7.811, 9.458, 9.478], [4.954, 0.196, 3.966], [7.739, 5.086, 8.659], [8.419, 8.235, 6.8], [9.576, 8.607, 4.551], [6.875, 4.444, 0.544], [7.041, 2.521, 6.606], [10.552, 0.386, 9.893], [0.634, 4.006, 3.999], [2.496, 1.859, 4.698], [5.642, 9.646, 1.608], [7.801, 9.56, 2.968], [3.296, 0.133, 0.984], [2.268, 1.256, 9.763], [4.924, 3.116, 5.475], [0.706, 6.462, 9.244], [5.825, 8.277, 10.495], [5.658, 2.096, 8.879], [4.903, 5.317, 9.074], [7.521, 0.281, 0.818], [6.259, 8.573, 5.023], [0.914, 3.718, 6.584], [7.342, 7.399, 1.509], [1.387, 6.221, 0.919], [2.426, 6.218, 3.605], [8.149, 5.406, 5.354], [1.301, 8.981, 5.724], [6.387, 7.334, 8.349], [6.484, 2.753, 3.165], [7.676, 0.76, 4.549]], "Ti": [[7.235, 9.14, 0.67], [4.734, 9.695, 5.486]], "Zr": [[7.549, 2.989, 8.572], [6.596, 0.661, 2.711], [1.431, 0.318, 5.292], [1.435, 2.416, 8.061], [4.956, 1.719, 6.863], [4.453, 6.575, 7.509], [9.041, 1.393, 0.174], [10.165, 4.609, 5.586], [7.921, 9.63, 5.163], [10.46, 7.843, 6.278], [3.902, 9.007, 0.348], [5.97, 9.344, 8.484], [6.663, 4.004, 4.773], [2.039, 8.298, 3.681], [3.353, 1.359, 2.901], [6.186, 6.138, 10.324], [8.828, 4.588, 1.198], [10.129, 4.974, 9.024], [10.606, 2.378, 2.846], [0.251, 7.596, 0.006]]}}, "run_times": ["melt and quench on the learned potential PET-MAD-S 1.6 (with VASP's single points, to correct its pressure), 6 runs (97 to 100 atoms): 7,503 to 8,374 s each on 4 vCPUs (AMD EPYC).", "r²SCAN+rVV10 relaxation in VASP, 6 runs (97 to 100 atoms): 539 to 2,228 s each on 16 vCPUs (AMD EPYC).", "r²SCAN response to a field in VASP, 4 runs (100 atoms): 1,664 to 3,514 s each on 16 vCPUs (AMD EPYC, Intel Xeon).", "r²SCAN+rVV10 force constants in VASP, 4 runs (100 atoms): 851 to 1,089 s each on 16 vCPUs (AMD EPYC).", "r²SCAN+rVV10 elastic constants in VASP, with no result: 1,502 s on 16 vCPUs (AMD EPYC).", "HSE06 levels in VASP, 4 runs (100 atoms): 277 to 486 s each on 16 vCPUs (AMD EPYC, Intel Xeon).", "r²SCAN optical spectrum in VASP, 4 runs (100 atoms): 854 to 1,367 s each on 16 vCPUs (AMD EPYC).", "r²SCAN+rVV10 elastic constants in VASP, 5 runs (97 to 100 atoms): 1,263 to 2,265 s each on 16 vCPUs (AMD EPYC)."]}